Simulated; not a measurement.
{"material": "LaAl₀.₅Y₀.₅O₃/K₀.₅Ag₀.₅SbO₃ on PbTi₀.₇₅Ge₀.₂₅O₃(001)", "family": "junctions of perovskite oxides", "design": {"substrate": "PbTi0.75Ge0.25O3", "face": "001", "first": "LaAl0.5Y0.5O3", "second": "K0.5Ag0.5SbO3"}, "junction": "LaAl₀.₅Y₀.₅O₃/K₀.₅Ag₀.₅SbO₃ on PbTi₀.₇₅Ge₀.₂₅O₃(001)", "structure": "perovskite", "substrate": "PbTi₀.₇₅Ge₀.₂₅O₃", "face": "(001)", "method": {"program": "dft", "version": "0.2.0 for most permittivities and relaxations of superlattices", "settings": "PAW at 520 eV. Each layer is relaxed in r²SCAN as a strained bulk crystal. Its band edges are those of a dielectric-dependent hybrid, which is PBE0 with its share of exact exchange set once to the inverse of the layer's electronic permittivity in r²SCAN. r²SCAN adds the shifts from a finer k-mesh and from spin–orbit coupling. The potentials at the atoms of an r²SCAN superlattice line up the two layers, whose middles are held while the interfaces relax, and the barriers are the mean of its two interfaces'."}, "check_against_measurements": {"summary": "The barrier for holes was compared with five measured junctions (Schafranek et al., 2011; Treske et al., 2015; Baniecki et al., 2017; Kim et al., 2019; Hoffmann et al., 2026), which are too few for a verdict. Two of the five are photoemission values that their authors think 0.3 and 0.4 eV too small, and two more junctions were left out since laboratories disagree. Its mean error was 0.58 eV in a value, more than the measured values' mean size of 0.34 eV, and 0.43 eV in a change between two junctions, which beats predicting no change (0.73 eV) only through one of the five. Two barriers calculated as 1.1 eV were measured as 0.16 and 0.30 eV, and one calculated as −0.54 eV as 0.15 eV. HSE06, which hadn't been chosen beforehand, did better on the same five, with 0.37 eV in a value and 0.16 eV in a change. The barrier for electrons did worse than predicting no change, with a mean error of 1.2 eV on six junctions, whose values were derived from valence offsets and gaps, or from tunnelling fits that their authors call underestimates (Kim et al., 2017 and 2019; Cho et al., 2021). Alloys and the gaps are unchecked.", "properties": {"barrier for holes": {"bar": "missed, with too few cases, an error in a change of 0.43 eV, against a bar of 0.35 and 0.73 for predicting no change, and an error in a value of 0.58 eV, against a bar of 0.17", "least_change_taken_as_resolved": "0.75 eV"}}, "failed": {"barrier for electrons": "an error in a change of 0.83 eV, against a bar of 0.13 and 0.27 for predicting no change"}}, "warnings": "An alloy is one small ordered cell, the interfaces are undoped, and the atoms don't vibrate. Whether a layer could be grown, or would relax its strain, separate or take another structure, is untested. Each bulk layer keeps a centre of inversion, so a ferroelectric is calculated unpolarised. The superlattice's free planes can polarise. In five junctions with a titanate, barring their moves in the plane changed the r²SCAN line-up by up to 0.05 eV. Relaxed in the DFT code's r²SCAN, eleven alloys' lattice constants lay from 0.1% below to 0.8% above the interpolated ones, so an alloy's strains can be out by that much. Two B cations in equal amounts are in rock-salt order, whose gap may be far from a random alloy's. The layers share an AO plane at one interface and a BO₂ plane at the other, and the barriers are the mean of the two. Those planes leave no charge even where the cations' valences differ, so any electron gas is left out.", "definitions": "The barrier for electrons is the second layer's conduction edge less the first's, and that for holes is the first's valence edge less the second's. Of the four methods, the last is the result, and the only one that the check against measurements speaks of. The substrate only sets the lattice in the plane. Strain is positive under tension, against a lattice that in an alloy is interpolated linearly between calculated ones.", "barriers_from_the_first_layer_into_the_second_eV": {"r²SCAN": {"electrons": -4.102, "holes": -0.543}, "HSE06": {"electrons": -4.884, "holes": -0.358}, "dielectric-dependent hybrid": {"electrons": -4.944, "holes": -0.673}, "that hybrid with spin–orbit coupling": {"electrons": -4.943, "holes": -0.721}}, "calculated_alignment": "straddling (type I)", "layers": [{"material": "LaAl₀.₅Y₀.₅O₃", "is_an_ordered_model_of_an_alloy": true, "strains_along_the_cell_vectors_in_the_plane_percent": [-2.66, -2.66], "principal_strains_in_the_plane_percent": [-2.66, -2.66], "strain_along_the_growth_percent": 3.4, "mean_bonds_A": {"Al–O": 1.922, "Y–O": 2.204}, "mean_B_O_B_angles_degrees": {"in the plane": 149.6, "across the plane": 152.7}, "electronic_permittivity_r2scan": 4.37, "share_of_exact_exchange": 0.229, "orbitals_of_the_edges_r2scan": {"valence": {"O 2p": 0.937, "La 5p": 0.027, "La 5d": 0.025, "La 4f": 0.005}, "conduction": {"O 2s": 0.009, "O 2p": 0.028, "Y 4d": 0.207, "La 5d": 0.216, "La 4f": 0.537}}, "gap_eV": {"r²SCAN": 4.886, "HSE06": 6.269, "dielectric-dependent hybrid": 6.818, "that hybrid with spin–orbit coupling": 6.823}, "structure_before_relaxing_A": {"symbols": ["O", "O", "O", "O", "O", "O", "O", "O", "O", "O", "O", "O", "Al", "Y", "Y", "Al", "La", "La", "La", "La"], "cell": [[5.531, 0.0, 0.0], [0.0, 5.531, 0.0], [0.0, 0.0, 8.165907]], "positions": [[1.244475, 1.521025, -0.204162], [4.009975, 1.244475, 0.204162], [1.521025, 4.286525, -0.204162], [4.286525, 4.009975, 0.204162], [0.276531, 0.0, 2.041477], [2.488969, 2.7655, 2.041477], [1.244475, 1.521025, 4.287115], [4.009975, 1.244475, 3.878792], [1.521025, 4.286525, 4.287115], [4.286525, 4.009975, 3.878792], [-0.276531, 0.0, 6.12443], [3.042031, 2.7655, 6.12443], [0.0, 0.0, 0.0], [2.7655, 2.7655, 0.0], [0.0, 0.0, 4.082953], [2.7655, 2.7655, 4.082953], [2.7655, 0.0, 2.041477], [0.0, 2.7655, 2.041477], [2.7655, 0.0, 6.12443], [0.0, 2.7655, 6.12443]]}, "structure_after_relaxing_A": {"symbols": ["O", "O", "O", "O", "O", "O", "O", "O", "O", "O", "O", "O", "Al", "Y", "Y", "Al", "La", "La", "La", "La"], "cell": [[5.531, 0.0, 0.0], [0.0, 5.531, 0.0], [0.213515, 0.0, 8.308525]], "positions": [[1.234392, 1.522953, 7.899228], [4.055013, 1.062516, 0.423261], [1.689503, 4.468484, 7.885264], [4.510123, 4.008047, 0.409297], [0.542493, 0.107052, 1.94439], [2.329765, 2.872552, 2.209872], [1.39627, 1.702984, 4.577524], [3.893134, 1.242547, 3.744966], [1.851381, 4.288453, 4.563559], [4.348245, 3.828016, 3.731001], [5.202023, -0.107052, 6.364135], [3.41475, 2.658448, 6.098653], [0.0, 0.0, 0.0], [2.7655, 2.7655, 0.0], [0.106758, 0.0, 4.154263], [2.872258, 2.7655, 4.154263], [2.894351, -0.182668, 2.105598], [-0.022093, 2.582832, 2.048665], [2.850164, 0.182668, 6.202927], [0.235609, 2.948168, 6.25986]]}}, {"material": "K₀.₅Ag₀.₅SbO₃", "is_an_ordered_model_of_an_alloy": true, "strains_along_the_cell_vectors_in_the_plane_percent": [-0.59, -0.59], "principal_strains_in_the_plane_percent": [-0.59, -0.59], "strain_along_the_growth_percent": 0.6, "mean_bonds_A": {"Sb–O": 1.991}, "mean_B_O_B_angles_degrees": {"in the plane": 161.2, "across the plane": 161.1}, "electronic_permittivity_r2scan": 5.43, "share_of_exact_exchange": 0.184, "orbitals_of_the_edges_r2scan": {"valence": {"O 2p": 0.384, "Ag 4d": 0.608}, "conduction": {"O 2s": 0.139, "O 2p": 0.481, "Sb 5s": 0.24, "K 4s": 0.025, "Ag 5s": 0.035, "Ag 4d": 0.077}}, "gap_eV": {"r²SCAN": 0.24, "HSE06": 1.027, "dielectric-dependent hybrid": 1.201, "that hybrid with spin–orbit coupling": 1.159}, "structure_before_relaxing_A": {"symbols": ["O", "O", "O", "O", "O", "O", "O", "O", "O", "O", "O", "O", "Sb", "Sb", "Sb", "Sb", "K", "Ag", "K", "Ag"], "cell": [[5.531, 0.0, 0.0], [0.0, 5.531, 0.0], [0.0, 0.0, 7.896133]], "positions": [[1.244475, 1.521025, -0.19742], [4.009975, 1.244475, 0.19742], [1.521025, 4.286525, -0.19742], [4.286525, 4.009975, 0.19742], [0.276526, 0.0, 1.974033], [2.488974, 2.7655, 1.974033], [1.244475, 1.521025, 4.145487], [4.009975, 1.244475, 3.750646], [1.521025, 4.286525, 4.145487], [4.286525, 4.009975, 3.750646], [-0.276526, 0.0, 5.922099], [3.042026, 2.7655, 5.922099], [0.0, 0.0, 0.0], [2.7655, 2.7655, 0.0], [0.0, 0.0, 3.948066], [2.7655, 2.7655, 3.948066], [2.7655, 0.0, 1.974033], [0.0, 2.7655, 1.974033], [2.7655, 0.0, 5.922099], [0.0, 2.7655, 5.922099]]}, "structure_after_relaxing_A": {"symbols": ["O", "O", "O", "O", "O", "O", "O", "O", "O", "O", "O", "O", "Sb", "Sb", "Sb", "Sb", "K", "Ag", "K", "Ag"], "cell": [[5.531, 0.0, 0.0], [0.0, 5.531, 0.0], [0.0, 0.0, 7.914999]], "positions": [[1.212393, 1.553104, 7.590575], [3.975788, 1.210309, 0.000508], [1.555212, 4.320691, 7.914491], [4.318607, 3.977896, 0.324424], [0.156516, 0.289246, 1.97875], [2.475548, 2.609572, 1.97875], [1.212393, 1.553104, 4.281923], [3.975788, 1.210309, 3.956992], [1.555212, 4.320691, 3.958007], [4.318607, 3.977896, 3.633075], [5.374484, -0.289246, 5.936249], [3.055452, 2.921428, 5.936249], [0.0, -0.0, 0.0], [2.7655, 2.7655, 0.0], [0.0, -0.0, 3.957499], [2.7655, 2.7655, 3.957499], [2.802893, -0.037702, 1.97875], [0.029215, 2.736037, 1.97875], [2.728107, 0.037702, 5.936249], [-0.029215, 2.794963, 5.936249]]}}], "superlattice": {"thicknesses_A": {"K₀.₅Ag₀.₅SbO₃": 21.8, "LaAl₀.₅Y₀.₅O₃": 27.0}, "atoms_held": [1, 3, 6, 8, 11, 14, 17, 20, 23, 26, 29, 31, 34, 36, 39, 42, 45, 48, 51, 53, 56, 59, 63, 66, 70, 73, 76, 79, 82, 85, 89, 92, 95, 98, 102, 105, 108, 111, 115, 118], "structure_before_relaxing_A": {"symbols": ["O", "O", "O", "O", "O", "O", "O", "O", "O", "O", "O", "O", "O", "O", "O", "O", "O", "O", "O", "O", "O", "O", "O", "O", "O", "O", "O", "O", "O", "O", "O", "O", "O", "Sb", "Sb", "Sb", "Sb", "Sb", "Sb", "Sb", "Sb", "Sb", "Sb", "Sb", "K", "K", "K", "Ag", "Ag", "Ag", "K", "K", "Ag", "Ag", "Ag", "O", "O", "O", "O", "O", "O", "O", "O", "O", "O", "O", "O", "O", "O", "O", "O", "O", "O", "O", "O", "O", "O", "O", "O", "O", "O", "O", "O", "O", "O", "O", "O", "O", "O", "O", "O", "O", "O", "O", "Al", "Al", "Al", "Y", "Y", "Y", "Y", "Y", "Y", "Y", "Al", "Al", "Al", "La", "La", "La", "La", "La", "La", "La", "La", "La", "La", "La", "La", "La"], "cell": [[5.531, 0.0, 0.0], [0.0, 5.531, 0.0], [0.693924, 0.0, 48.768953]], "positions": [[1.906317, 1.553104, 48.44453], [1.212393, 1.553104, 7.590575], [1.212393, 1.553104, 15.505574], [3.975788, 1.210309, 7.915507], [3.975788, 1.210309, 15.830506], [2.249136, 4.320691, 48.768446], [1.555212, 4.320691, 7.914491], [1.555212, 4.320691, 15.82949], [4.318607, 3.977896, 8.239423], [4.318607, 3.977896, 16.154422], [0.156516, 0.289246, 1.97875], [0.156516, 0.289246, 9.893749], [5.687516, 0.289246, 17.808748], [2.475548, 2.609572, 1.97875], [2.475548, 2.609572, 9.893749], [2.475548, 2.609572, 17.808748], [1.212393, 1.553104, 4.281923], [1.212393, 1.553104, 12.196922], [1.212393, 1.553104, 20.111921], [3.975788, 1.210309, 3.956992], [3.975788, 1.210309, 11.871991], [3.975788, 1.210309, 19.78699], [1.555212, 4.320691, 3.958007], [1.555212, 4.320691, 11.873006], [1.555212, 4.320691, 19.788005], [4.318607, 3.977896, 3.633075], [4.318607, 3.977896, 11.548074], [4.318607, 3.977896, 19.463073], [5.374484, 5.241754, 5.936249], [5.374484, 5.241754, 13.851248], [3.055452, 2.921428, 5.936249], [3.055452, 2.921428, 13.851248], [3.055452, 2.921428, 21.766247], [-0.0, -0.0, 0.0], [5.531, -0.0, 7.914999], [5.531, -0.0, 15.829998], [2.7655, 2.7655, 7.914999], [2.7655, 2.7655, 15.829998], [5.531, -0.0, 3.957499], [5.531, -0.0, 11.872498], [5.531, -0.0, 19.787497], [2.7655, 2.7655, 3.957499], [2.7655, 2.7655, 11.872498], [2.7655, 2.7655, 19.787497], [2.802893, 5.493298, 1.97875], [2.802893, 5.493298, 9.893749], [2.802893, 5.493298, 17.808748], [0.029215, 2.736037, 1.97875], [5.560215, 2.736037, 9.893749], [5.560215, 2.736037, 17.808748], [2.728107, 0.037702, 5.936249], [2.728107, 0.037702, 13.851248], [5.501785, 2.794963, 5.936249], [5.501785, 2.794963, 13.851248], [5.501785, 2.794963, 21.766247], [1.074256, 1.522953, 23.434081], [1.287771, 1.522953, 31.742606], [1.501286, 1.522953, 40.051131], [4.108392, 1.062516, 24.266639], [4.321907, 1.062516, 32.575164], [4.535422, 1.062516, 40.883689], [4.055013, 1.062516, 0.423261], [1.529367, 4.468484, 23.420117], [1.742882, 4.468484, 31.728642], [1.956397, 4.468484, 40.037167], [4.563502, 4.008047, 24.252675], [4.777017, 4.008047, 32.5612], [4.990532, 4.008047, 40.869725], [4.510123, 4.008047, 0.409297], [0.595872, 0.107052, 25.787768], [0.809387, 0.107052, 34.096293], [1.022902, 0.107052, 42.404818], [2.383144, 2.872552, 26.05325], [2.596659, 2.872552, 34.361775], [2.810174, 2.872552, 42.6703], [1.449649, 1.702984, 28.420902], [1.663164, 1.702984, 36.729427], [1.876679, 1.702984, 45.037952], [3.946513, 1.242547, 27.588344], [4.160028, 1.242547, 35.896869], [4.373543, 1.242547, 44.205394], [1.90476, 4.288453, 28.406937], [2.118275, 4.288453, 36.715462], [2.33179, 4.288453, 45.023987], [4.401624, 3.828016, 27.574379], [4.615139, 3.828016, 35.882904], [4.828654, 3.828016, 44.191429], [5.041887, 5.423948, 21.898988], [5.255402, 5.423948, 30.207513], [5.468917, 5.423948, 38.516038], [5.682432, 5.423948, 46.824563], [3.468129, 2.658448, 29.942031], [3.681644, 2.658448, 38.250556], [3.895159, 2.658448, 46.559081], [5.584379, -0.0, 23.843378], [5.797894, -0.0, 32.151903], [6.011409, -0.0, 40.460428], [2.818879, 2.7655, 23.843378], [3.032394, 2.7655, 32.151903], [3.245909, 2.7655, 40.460428], [2.7655, 2.7655, -0.0], [5.691137, -0.0, 27.997641], [5.904652, -0.0, 36.306166], [6.118167, -0.0, 44.614691], [2.925637, 2.7655, 27.997641], [3.139152, 2.7655, 36.306166], [3.352667, 2.7655, 44.614691], [2.94773, 5.348332, 25.948976], [3.161245, 5.348332, 34.257501], [3.37476, 5.348332, 42.566026], [5.562286, 2.582832, 25.892043], [5.775801, 2.582832, 34.200568], [5.989316, 2.582832, 42.509093], [2.690028, 0.182668, 21.73778], [2.903543, 0.182668, 30.046305], [3.117058, 0.182668, 38.35483], [3.330573, 0.182668, 46.663355], [5.819988, 2.948168, 30.103238], [6.033503, 2.948168, 38.411763], [0.716018, 2.948168, 46.720288]]}, "structure_after_relaxing_A": {"symbols": ["O", "O", "O", "O", "O", "O", "O", "O", "O", "O", "O", "O", "O", "O", "O", "O", "O", "O", "O", "O", "O", "O", "O", "O", "O", "O", "O", "O", "O", "O", "O", "O", "O", "Sb", "Sb", "Sb", "Sb", "Sb", "Sb", "Sb", "Sb", "Sb", "Sb", "Sb", "K", "K", "K", "Ag", "Ag", "Ag", "K", "K", "Ag", "Ag", "Ag", "O", "O", "O", "O", "O", "O", "O", "O", "O", "O", "O", "O", "O", "O", "O", "O", "O", "O", "O", "O", "O", "O", "O", "O", "O", "O", "O", "O", "O", "O", "O", "O", "O", "O", "O", "O", "O", "O", "O", "Al", "Al", "Al", "Y", "Y", "Y", "Y", "Y", "Y", "Y", "Al", "Al", "Al", "La", "La", "La", "La", "La", "La", "La", "La", "La", "La", "La", "La", "La"], "cell": [[5.531, 0.0, 0.0], [0.0, 5.531, 0.0], [0.693924, 0.0, 48.768953]], "positions": [[1.722789, 1.513241, 48.164896], [1.212393, 1.553104, 7.590575], [1.215076, 1.537497, 15.500839], [3.975788, 1.210309, 7.915507], [3.980565, 1.214356, 15.84674], [2.210698, 4.483311, 48.234058], [1.555212, 4.320691, 7.914491], [1.54003, 4.303095, 15.817483], [4.318607, 3.977896, 8.239423], [4.299221, 3.982137, 16.140971], [0.185847, 0.266368, 1.950163], [0.156516, 0.289246, 9.893749], [5.710446, 0.278544, 17.810202], [2.398451, 2.636972, 2.149637], [2.475548, 2.609572, 9.893749], [2.428598, 2.601945, 17.791345], [1.175395, 1.546598, 4.370392], [1.212393, 1.553104, 12.196922], [1.266276, 1.483882, 20.187148], [3.964243, 1.208024, 3.943853], [3.975788, 1.210309, 11.871991], [3.897068, 1.098428, 19.793656], [1.53713, 4.350094, 4.034544], [1.555212, 4.320691, 11.873006], [1.655316, 4.373094, 19.9077], [4.304516, 3.988205, 3.659561], [4.318607, 3.977896, 11.548074], [4.374814, 3.900648, 19.309733], [5.338197, 5.240641, 5.963414], [5.374484, 5.241754, 13.851248], [3.067629, 2.923984, 5.959557], [3.055452, 2.921428, 13.851248], [3.116696, 2.909712, 21.639444], [-0.059418, -0.003804, -0.031103], [5.531, 0.0, 7.914999], [5.526021, -0.010858, 15.821633], [2.7655, 2.7655, 7.914999], [2.760834, 2.760042, 15.809512], [5.516437, 0.006126, 3.985911], [5.531, 0.0, 11.872498], [5.512855, -0.049998, 19.777885], [2.730341, 2.766412, 4.024716], [2.7655, 2.7655, 11.872498], [2.803042, 2.74951, 19.730331], [2.790328, 5.449511, 2.001998], [2.802893, 5.493298, 9.893749], [2.788261, 5.473069, 17.778206], [0.004754, 2.726572, 2.025833], [5.560215, 2.736037, 9.893749], [5.566999, 2.686427, 17.753705], [2.728532, 0.042813, 5.955548], [2.728107, 0.037702, 13.851248], [5.495573, 2.812913, 5.963492], [5.501785, 2.794963, 13.851248], [5.574908, 2.834679, 22.038428], [1.143123, 1.45505, 23.486294], [1.287771, 1.522953, 31.742606], [1.505724, 1.52102, 40.030454], [4.120774, 1.007129, 24.149617], [4.321907, 1.062516, 32.575164], [4.536122, 1.061811, 40.841058], [3.826344, 0.947233, -0.112185], [1.659796, 4.538425, 23.746444], [1.742882, 4.468484, 31.728642], [1.957413, 4.462583, 40.023886], [4.570421, 4.053095, 24.366393], [4.777017, 4.008047, 32.5612], [4.987209, 4.007434, 40.833491], [4.604541, 3.817271, 0.157602], [0.565194, 0.176404, 25.870095], [0.809387, 0.107052, 34.096293], [1.018113, 0.10192, 42.31756], [2.437444, 2.83446, 26.071677], [2.596659, 2.872552, 34.361775], [2.827903, 2.852977, 42.609963], [1.458471, 1.718524, 28.4518], [1.663164, 1.702984, 36.729427], [1.845936, 1.707042, 44.904818], [3.95063, 1.23958, 27.645162], [4.160028, 1.242547, 35.896869], [4.363657, 1.231442, 44.171911], [1.921712, 4.298701, 28.389681], [2.118275, 4.288453, 36.715462], [2.330293, 4.30119, 44.857346], [4.432434, 3.826312, 27.605163], [4.615139, 3.828016, 35.882904], [4.84141, 3.806488, 44.130487], [5.223264, 5.224199, 21.684969], [5.256874, 5.428187, 30.235244], [5.468917, 5.423948, 38.516038], [5.750631, 5.372768, 46.664841], [3.471116, 2.676608, 29.958607], [3.681644, 2.658448, 38.250556], [3.817312, 2.699016, 46.462569], [5.66889, -0.011141, 24.030926], [5.797894, 0.0, 32.151903], [6.00821, -0.001627, 40.417415], [2.858344, 2.752519, 23.846646], [3.032394, 2.7655, 32.151903], [3.250776, 2.761884, 40.423849], [2.722283, 2.778926, 0.069339], [5.694858, 0.018712, 28.042716], [5.904652, 0.0, 36.306166], [6.127309, -0.013732, 44.47685], [2.946673, 2.766352, 28.014215], [3.139152, 2.7655, 36.306166], [3.333416, 2.774804, 44.53334], [2.966573, 5.34544, 25.96401], [3.161245, 5.348332, 34.257501], [3.368877, 5.341465, 42.498465], [5.613998, 2.620068, 25.920137], [5.775801, 2.582832, 34.200568], [6.004313, 2.579357, 42.445383], [2.689213, 0.085089, 21.956128], [2.908689, 0.187972, 30.049188], [3.117058, 0.182668, 38.35483], [3.336248, 0.230356, 46.506092], [5.820031, 2.95574, 30.109061], [6.033503, 2.948168, 38.411763], [0.622505, 2.919789, 46.556973]]}}, "run_times": ["r²SCAN relaxation of a strained layer in the DFT code, 4 runs (20 atoms): 48 to 91 s each on 16 vCPUs (Intel Xeon).", "r²SCAN bands and permittivity of a strained layer in the DFT code, 2 runs (20 atoms): 195 to 200 s each on 16 vCPUs (Intel Xeon).", "r²SCAN, HSE06, dielectric-dependent hybrid and spin–orbit levels of a strained layer in the DFT code, 2 runs (20 atoms): 195 to 221 s each on 16 vCPUs (AMD EPYC, Intel Xeon).", "r²SCAN relaxation of the superlattice (120 atoms): 333 s on 16 vCPUs (Intel Xeon)."]}